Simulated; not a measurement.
{"series": "Capture at the (0/-1) level of S_Si in silicon, alone and with a neighbouring defect", "what_changes": "the neighbour", "about": "These values are gathered from the members' own records, and the series may have further members that aren't given here. A pair of members is compared in the methods that have both. The methods disagree on it if two put it in opposite orders, each by more than any stated margin, and it's otherwise too close to tell if one is within that margin. Signs are counted likewise. A percentage is null where the mean size is within the margin. Agreement between methods doesn't show that they're right.", "quantities": [{"quantity": "the level above the valence band, in eV", "methods_and_checks": ["DFT, in supercells of 120 to 224 sites, with the screened hybrid HSE06, r²SCAN with 1/ε∞ of exact exchange (DD-r²SCAN), the middle-range hybrid HISS and plain r²SCAN. Each has its own band edges and its own curves, along the line between the two charges' minima. A small v is a vacancy. HSE06's levels passed their lab check, missing 55 measured ones, mostly in Si, Ge and GaN, by 0.13 eV on average (10% of the gap), while HISS's and r²SCAN's failed it. HSE06's differences within a host missed by 0.14 eV, nearly their own mean size, its only three in oxides were about 0.4 eV too shallow, and no gate oxide or silicon nitride was checked."], "members": [{"member": "S_Si–v_Si", "note": "Its own record has further notes. It's outside the gap in r²SCAN.", "HSE06": 1.05, "DD-r²SCAN": 0.99, "HISS": 1.21, "r²SCAN": 0.79}, {"member": "Au_Si–S_Si", "HSE06": 0.98, "DD-r²SCAN": 0.98, "HISS": 1.19, "r²SCAN": 0.77}], "agreement": {"margin": 0.03, "all methods": {"on_each_member's_sign": {"agree": 2, "disagree": 0}, "on_each_pair's_order": {"agree": 0, "disagree": 0, "too_close_to_tell": 1}}, "DD-r²SCAN against HSE06": {"on_each_member's_sign": {"agree": 2, "disagree": 0}, "on_each_pair's_order": {"agree": 0, "disagree": 0, "too_close_to_tell": 1}, "mean_difference": -0.03, "mean_absolute_difference_as_percent_of_the_mean_size": 3.0, "mean_absolute_difference_in_changes_between_members_as_percent_of_their_mean_size": 85.7}, "HISS against HSE06": {"on_each_member's_sign": {"agree": 2, "disagree": 0}, "on_each_pair's_order": {"agree": 0, "disagree": 0, "too_close_to_tell": 1}, "mean_difference": 0.185, "mean_absolute_difference_as_percent_of_the_mean_size": 18.2, "mean_absolute_difference_in_changes_between_members_as_percent_of_their_mean_size": 71.4}, "r²SCAN against HSE06": {"on_each_member's_sign": {"agree": 2, "disagree": 0}, "on_each_pair's_order": {"agree": 0, "disagree": 0, "too_close_to_tell": 1}, "mean_difference": -0.235, "mean_absolute_difference_as_percent_of_the_mean_size": 23.2, "mean_absolute_difference_in_changes_between_members_as_percent_of_their_mean_size": 71.4}}}, {"quantity": "the mean of the two charges' relaxation energies, in eV", "methods_and_checks": ["DFT, in supercells of 120 to 224 sites, with the screened hybrid HSE06, r²SCAN with 1/ε∞ of exact exchange (DD-r²SCAN), the middle-range hybrid HISS and plain r²SCAN. Each has its own band edges and its own curves, along the line between the two charges' minima. A small v is a vacancy. These missed their lab check: 20 in HSE06, mostly in GaN, were too large by 0.17 eV on average (53% of their mean), as an offset and not a factor, though changes within a host were good to 28%."], "members": [{"member": "S_Si–v_Si", "note": "Its own record has further notes.", "HSE06": 0.2, "DD-r²SCAN": 0.2, "HISS": 0.23, "r²SCAN": 0.15}, {"member": "Au_Si–S_Si", "note": "r²SCAN's rests on an extended curve.", "HSE06": 0.14, "DD-r²SCAN": 0.13, "HISS": 0.15, "r²SCAN": 0.11}], "agreement": {"margin": 0.03, "all methods": {"on_each_member's_sign": {"agree": 2, "disagree": 0}, "on_each_pair's_order": {"agree": 1, "disagree": 0}}, "DD-r²SCAN against HSE06": {"on_each_member's_sign": {"agree": 2, "disagree": 0}, "on_each_pair's_order": {"agree": 1, "disagree": 0}, "mean_difference": -0.005, "mean_absolute_difference_as_percent_of_the_mean_size": 2.9, "mean_absolute_difference_in_changes_between_members_as_percent_of_their_mean_size": 16.7}, "HISS against HSE06": {"on_each_member's_sign": {"agree": 2, "disagree": 0}, "on_each_pair's_order": {"agree": 1, "disagree": 0}, "mean_difference": 0.02, "mean_absolute_difference_as_percent_of_the_mean_size": 11.8, "mean_absolute_difference_in_changes_between_members_as_percent_of_their_mean_size": 33.3}, "r²SCAN against HSE06": {"on_each_member's_sign": {"agree": 2, "disagree": 0}, "on_each_pair's_order": {"agree": 1, "disagree": 0}, "mean_difference": -0.04, "mean_absolute_difference_as_percent_of_the_mean_size": 23.5, "mean_absolute_difference_in_changes_between_members_as_percent_of_their_mean_size": 33.3}}}, {"quantity": "the classical barrier to capturing an electron, in eV, where the level is in the gap and the curves give one under 2.5", "methods_and_checks": ["DFT, in supercells of 120 to 224 sites, with the screened hybrid HSE06, r²SCAN with 1/ε∞ of exact exchange (DD-r²SCAN), the middle-range hybrid HISS and plain r²SCAN. Each has its own band edges and its own curves, along the line between the two charges' minima. A small v is a vacancy. These missed their lab check: half of 16 in HSE06 were 0.12 to 2.3 eV where the measured activation energy is under 0.09, so a high one doesn't show that the real capture is slow."], "members": [{"member": "S_Si–v_Si", "note": "Its own record has further notes.", "HSE06": 0.02, "DD-r²SCAN": 0.0, "HISS": 0.0}, {"member": "Au_Si–S_Si", "HSE06": 0.0, "DD-r²SCAN": 0.0, "HISS": 0.02, "r²SCAN": 0.03}], "agreement": {"margin": 0.03, "all methods": {"on_each_member's_sign": {"agree": 0, "disagree": 0, "too_close_to_tell": 2}, "on_each_pair's_order": {"agree": 0, "disagree": 0, "too_close_to_tell": 1}}, "DD-r²SCAN against HSE06": {"on_each_member's_sign": {"agree": 0, "disagree": 0, "too_close_to_tell": 2}, "on_each_pair's_order": {"agree": 0, "disagree": 0, "too_close_to_tell": 1}, "mean_difference": -0.01, "mean_absolute_difference_as_percent_of_the_mean_size": null, "mean_absolute_difference_in_changes_between_members_as_percent_of_their_mean_size": null}, "HISS against HSE06": {"on_each_member's_sign": {"agree": 0, "disagree": 0, "too_close_to_tell": 2}, "on_each_pair's_order": {"agree": 0, "disagree": 0, "too_close_to_tell": 1}, "mean_difference": 0.0, "mean_absolute_difference_as_percent_of_the_mean_size": null, "mean_absolute_difference_in_changes_between_members_as_percent_of_their_mean_size": null}}}]}